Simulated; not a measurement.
{"formula": "LiCaUS4", "space_group": "Imma", "property": "Bader charges", "method": {"name": "r²SCAN+rVV10, with Bader's analysis of the density", "program": "our DFT code", "known_error": "In our tests on over 100 crystals, our DFT code's and VASP's mean charges of an element differed by 0.01 e in the median, and by about 0.3 e at most, in perchlorates, where our DFT code's match a calculation with all the electrons."}, "notes": ["Sites are numbered by element in the order of the structure's list, and are given only where an element's atoms differ by 0.05 e or more.", "A Bader charge is not an oxidation state: in a salt it's usually smaller, and in an alloy it also counts how the atoms share the space.", "Our own script averages the atoms' charges, and gives any maximum of the density on a bond between two like atoms of a non-metal or metalloid to those atoms.", "The values leave out spin–orbit coupling.", "The remaining notes are on the crystal's structure and ground state.", "A partly filled 5f shell has several states in r²SCAN, and a calculation can end in one that is up to 0.1 eV per atom above the lowest, with another gap and another ranking of the magnetic orders.", "The ground state's moments on uranium are the spins alone, without the orbital moments that spin–orbit coupling brings. The real moments on uranium, and their order, may be quite different, or they may vanish.", "r²SCAN puts the filled 5f levels of uranium too high and the empty ones too low, so the real gap may be much wider than r²SCAN's.", "With spin–orbit coupling a gap in r²SCAN+rVV10 is usually too narrow, so it needn't be nearer the real one than the gap without.", "r²SCAN+rVV10 can choose the wrong magnetic order, or give one to a crystal that really has none."], "structure": {"cell": {"a": 7.817, "b": 8.06, "c": 11.057}, "sites": [["Li", "4e", 0, 0.25, 0.645], ["Ca", "4c", 0.25, 0.25, 0.25], ["U", "4a", 0, 0, 0], ["S", "8h", 0, 0.0051, 0.2305], ["S", "8i", 0.2257, 0.25, 0.9959]], "relaxed_in": "r²SCAN+rVV10", "starting_structure": "a calculated one from the Alexandria database"}, "values": {"mean_charges_e": {"Li": 0.91, "Ca": 1.51, "U": 2.2, "S": -1.15}, "charges_of_unlike_sites_e": {"S1": -1.18, "S2": -1.13}, "mean_basin_volumes_Å3": {"Li": 4.2, "Ca": 13.1, "U": 18.5, "S": 34.4}}, "ground_state": {"method": "r²SCAN+rVV10", "program": "our DFT code", "energy_above_hull_meV_per_atom": 61, "magnetic_order": "antiferromagnetic"}, "run_times": {"this_property": ["Our DFT code, r²SCAN+rVV10 single point with Bader charges (28 atoms, 64 k-points, spin-polarised): 98 s on 16 vCPUs (AMD EPYC)."]}}